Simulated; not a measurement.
{"formula": "BaAl2S4", "space_group": "Cccm", "property": "spin–orbit splittings at the band edges", "method": {"name": "r²SCAN with spin–orbit coupling", "program": "dft", "known_error": "In our tests on 11 semiconductors with no atom heavier than tellurium, r²SCAN's split-off energies were typically 5% under the measured ones (in Carrier and Wei, arXiv:cond-mat/0403409), while its gaps are usually too narrow, and its spin splittings have had only one test against measurement (Sakano et al., arXiv:1205.3005)."}, "notes": ["The bands, and so the gap, were made self-consistent with spin–orbit coupling, with no atom moved.", "The crystal has an inversion, which with time reversal keeps every level twofold, so no band's spins are split.", "The remaining notes are on the crystal's structure and ground state.", "The gap in r²SCAN+rVV10 is typically 20 to 30% too narrow, by our tests."], "structure": {"cell": {"a": 5.913, "b": 10.923, "c": 10.963}, "sites": [["Ba", "4a", 0, 0, 0.25], ["Al", "8l", 0.0007, 0.2582, 0], ["S", "8k", 0.25, 0.25, 0.1562], ["S", "8l", 0.238, 0.9061, 0]], "relaxed_in": "r²SCAN+rVV10", "starting_structure": "a calculated one from the Alexandria database"}, "values": {"r²SCAN_gap_without_the_coupling_eV": 4.14, "r²SCAN_gap_with_the_coupling_eV": 4.12, "valence_top_at": "Γ", "conduction_bottom_at": "Γ", "valence_spin_splitting_meV": 0, "valence_spin_splitting_coefficient_α_eV_Å": 0, "conduction_spin_splitting_meV": 0, "conduction_spin_splitting_coefficient_α_eV_Å": 0}, "measured": ["Measured on BaAl2S4 (cubic, Pa-3): band gap 4.1 eV."], "ground_state": {"method": "r²SCAN+rVV10", "program": "dft", "energy_above_hull_meV_per_atom": 0, "magnetic_order": "none"}, "notes_on_the_results": {"notes": ["Without the coupling, neither edge is a threefold level that lies clear of the other bands, so no split-off energy is given."]}, "run_times": {"this_property": ["r²SCAN single point, 2 runs (14 atoms): 11 s (32 k-points) and 16 s (120 k-points) on 4 vCPUs (AMD EPYC).", "r²SCAN single point with band energies (14 atoms, 32 k-points, bands at 56 k-points): 8 s on 16 vCPUs (AMD EPYC).", "r²SCAN single point with band energies (14 atoms, 32 k-points, bands at 4 k-points): 7 s on 4 vCPUs (AMD EPYC).", "r²SCAN+SOC single point with band energies (14 atoms, 32 k-points, with a search for the band edges over many further k-points): 13 s on 16 vCPUs (AMD EPYC).", "Together these used 7.9 vCPU-minutes."]}}